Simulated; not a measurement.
{"series": "Me-amd* + O* → CH3NC(CH3)NCH2* + OH* (Me-amd is N,N'-dimethylacetamidinate, C4H9N2), on the clean faces of conductors", "what_changes": "the face", "about": "These values are gathered from the members' own records, and the series may have further members that aren't given here. A pair of members is compared in the methods that have both. The methods disagree on it if two put it in opposite orders, each by more than any stated margin, and it's otherwise too close to tell if one is within that margin. Signs are counted likewise. A percentage is null where the mean size is within the margin. Agreement between methods doesn't show that they're right.", "quantities": [{"quantity": "the reaction's energy, in eV", "methods_and_checks": ["Plane-wave PAW DFT. rev-vdW-DF2 made the structures and vibrations, from starts that learned potentials proposed, and r²SCAN+rVV10, optB88-vdW and RPBE are single points on those structures. optB88-vdW is close kin to rev-vdW-DF2, so their agreement shows little, and RPBE has no dispersion, so it binds large fragments too weakly. A star marks what is adsorbed. Each fragment is alone in its cell on a clean face, where a film that grows is crowded and rough. Energies are electronic, with no zero-point energy unless they say so. Against 9 binding energies of H, O and small molecules on Ru, Rh and Ir, derived from measurements, the mean absolute error was 0.33 eV (29% of the mean size) in rev-vdW-DF2, 0.49 (43%) in r²SCAN+rVV10, 0.33 (29%) in optB88-vdW and 0.29 (25%) in RPBE. In rev-vdW-DF2, all of them were too strong. RPBE's error is mostly that of NH₃ and two alkanes, which it binds too weakly or not at all. In rev-vdW-DF2, 7 differences between them of over 0.2 eV (0.61 on average) were 25% off, and 100% had the right sign. So rev-vdW-DF2 missed our pass mark (0.2 eV and 25%, with differences under 50% off and 85% right in sign). Trends between faces are barely tested. No measured case had a halogen, a precursor or a large ligand, or was on Mo or a compound."], "members": [{"member": "Co(0001)", "rev-vdW-DF2": 0.23, "r²SCAN+rVV10": 0.25, "optB88-vdW": 0.28, "RPBE": 0.32}, {"member": "Cu(111)", "rev-vdW-DF2": 0.05, "r²SCAN+rVV10": -0.04, "optB88-vdW": 0.12, "RPBE": 0.27}, {"member": "Ir(111)", "rev-vdW-DF2": -0.09, "r²SCAN+rVV10": -0.15, "optB88-vdW": 0.0, "RPBE": 0.09}, {"member": "Ni(111)", "rev-vdW-DF2": 0.03, "r²SCAN+rVV10": -0.07, "optB88-vdW": 0.07, "RPBE": 0.14}, {"member": "Rh(111)", "rev-vdW-DF2": -0.1, "r²SCAN+rVV10": -0.17, "optB88-vdW": -0.01, "RPBE": 0.19}, {"member": "Ru(0001)", "rev-vdW-DF2": 0.31, "r²SCAN+rVV10": 0.38, "optB88-vdW": 0.36, "RPBE": 0.35}, {"member": "Ru(10-11)", "rev-vdW-DF2": 0.26, "r²SCAN+rVV10": 0.24, "optB88-vdW": 0.3, "RPBE": 0.22}, {"member": "Ru(10-15)", "rev-vdW-DF2": 0.23, "r²SCAN+rVV10": 0.24, "optB88-vdW": 0.27, "RPBE": 0.25}], "agreement": {"margin": 0.05, "all methods but RPBE": {"on_each_member's_sign": {"agree": 4, "disagree": 1, "too_close_to_tell": 3}, "on_each_pair's_order": {"agree": 22, "disagree": 0, "too_close_to_tell": 6}}, "all methods": {"on_each_member's_sign": {"agree": 4, "disagree": 3, "too_close_to_tell": 1}, "on_each_pair's_order": {"agree": 15, "disagree": 0, "too_close_to_tell": 13}}, "r²SCAN+rVV10 against rev-vdW-DF2": {"on_each_member's_sign": {"agree": 6, "disagree": 0, "too_close_to_tell": 2}, "on_each_pair's_order": {"agree": 22, "disagree": 0, "too_close_to_tell": 6}, "mean_difference": -0.03, "mean_absolute_difference_as_percent_of_the_mean_size": 33.8, "mean_absolute_difference_in_changes_between_members_as_percent_of_their_mean_size": 37.4}, "optB88-vdW against rev-vdW-DF2": {"on_each_member's_sign": {"agree": 4, "disagree": 0, "too_close_to_tell": 4}, "on_each_pair's_order": {"agree": 22, "disagree": 0, "too_close_to_tell": 6}, "mean_difference": 0.0587, "mean_absolute_difference_as_percent_of_the_mean_size": 36.2, "mean_absolute_difference_in_changes_between_members_as_percent_of_their_mean_size": 12.8}, "RPBE against rev-vdW-DF2": {"on_each_member's_sign": {"agree": 4, "disagree": 2, "too_close_to_tell": 2}, "on_each_pair's_order": {"agree": 15, "disagree": 0, "too_close_to_tell": 13}, "mean_difference": 0.114, "mean_absolute_difference_as_percent_of_the_mean_size": 76.2, "mean_absolute_difference_in_changes_between_members_as_percent_of_their_mean_size": 69.4}}}, {"quantity": "the barrier, as the rise from the reactants to the highest of them, the top and the products, in eV", "methods_and_checks": ["Plane-wave PAW DFT. rev-vdW-DF2 made the structures and vibrations, from starts that learned potentials proposed, and r²SCAN+rVV10, optB88-vdW and RPBE are single points on those structures. optB88-vdW is close kin to rev-vdW-DF2, so their agreement shows little, and RPBE has no dispersion, so it binds large fragments too weakly. A star marks what is adsorbed. Each fragment is alone in its cell on a clean face, where a film that grows is crowded and rough. Energies are electronic, with no zero-point energy unless they say so. Against 15 barriers of small molecules on Ru, Rh, Ir and NiAl, derived from measurements (three are those of functionals that match molecular beams, one of them RPBE), the mean absolute error was 0.41 eV (46% of the mean size) in rev-vdW-DF2, 0.50 (55%) in r²SCAN+rVV10, 0.35 (39%) in optB88-vdW and 0.16 (18%) in RPBE. On average rev-vdW-DF2 put the 7 from the gas 0.56 eV (77%) too low, the 5 splittings on the surface 0.29 eV (31%) too low and the 3 recombinations 0.28 eV (22%) too high. In rev-vdW-DF2, 29 differences between them of over 0.2 eV (0.87 on average) were 58% off, and 86% had the right sign. So rev-vdW-DF2 missed our pass mark (0.2 eV and 25%, with differences under 50% off and 85% right in sign). RPBE met it. Trends between faces are barely tested. No measured case had a halogen, a precursor or a large ligand, or was on Mo or a silicide."], "members": [{"member": "Co(0001)", "rev-vdW-DF2": 1.25, "r²SCAN+rVV10": 1.23, "optB88-vdW": 1.32, "RPBE": 1.32}, {"member": "Cu(111)", "rev-vdW-DF2": 0.86, "r²SCAN+rVV10": 0.98, "optB88-vdW": 0.91, "RPBE": 0.97}, {"member": "Ir(111)", "rev-vdW-DF2": 1.26, "r²SCAN+rVV10": 1.33, "optB88-vdW": 1.31, "RPBE": 1.38}, {"member": "Ni(111)", "rev-vdW-DF2": 1.16, "r²SCAN+rVV10": 1.2, "optB88-vdW": 1.23, "RPBE": 1.5}, {"member": "Rh(111)", "rev-vdW-DF2": 1.15, "r²SCAN+rVV10": 1.19, "optB88-vdW": 1.26, "RPBE": 1.42}, {"member": "Ru(0001)", "rev-vdW-DF2": 1.34, "r²SCAN+rVV10": 1.42, "optB88-vdW": 1.42, "RPBE": 1.41}, {"member": "Ru(10-11)", "rev-vdW-DF2": 1.49, "r²SCAN+rVV10": 1.52, "optB88-vdW": 1.57, "RPBE": 1.64}, {"member": "Ru(10-15)", "rev-vdW-DF2": 1.62, "r²SCAN+rVV10": 1.64, "optB88-vdW": 1.71, "RPBE": 1.95}], "agreement": {"margin": 0.05, "all methods but RPBE": {"on_each_member's_sign": {"agree": 8, "disagree": 0}, "on_each_pair's_order": {"agree": 23, "disagree": 0, "too_close_to_tell": 5}}, "all methods": {"on_each_member's_sign": {"agree": 8, "disagree": 0}, "on_each_pair's_order": {"agree": 19, "disagree": 4, "too_close_to_tell": 5}}, "r²SCAN+rVV10 against rev-vdW-DF2": {"on_each_member's_sign": {"agree": 8, "disagree": 0}, "on_each_pair's_order": {"agree": 24, "disagree": 0, "too_close_to_tell": 4}, "mean_difference": 0.0475, "mean_absolute_difference_as_percent_of_the_mean_size": 4.1, "mean_absolute_difference_in_changes_between_members_as_percent_of_their_mean_size": 18.5}, "optB88-vdW against rev-vdW-DF2": {"on_each_member's_sign": {"agree": 8, "disagree": 0}, "on_each_pair's_order": {"agree": 25, "disagree": 0, "too_close_to_tell": 3}, "mean_difference": 0.075, "mean_absolute_difference_as_percent_of_the_mean_size": 5.9, "mean_absolute_difference_in_changes_between_members_as_percent_of_their_mean_size": 8.7}, "RPBE against rev-vdW-DF2": {"on_each_member's_sign": {"agree": 8, "disagree": 0}, "on_each_pair's_order": {"agree": 19, "disagree": 4, "too_close_to_tell": 5}, "mean_difference": 0.182, "mean_absolute_difference_as_percent_of_the_mean_size": 14.4, "mean_absolute_difference_in_changes_between_members_as_percent_of_their_mean_size": 48.9}}}]}